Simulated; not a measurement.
{"material": "Zn0.67Mg0.33O with Sc on 4.17% of the cation sites and compensating vacancies on 2.08% of the cation sites, stress-free", "series": ["Zn0.67Mg0.33O with 2 X on cation sites and 1 cation vacancy, in a cell of 48 formula units, stress-free: the element X changes", "Zn0.67Mg0.33O with 2n Sc on cation sites and n cation vacancies, in a cell of 48 formula units, stress-free: the number n changes"], "method": "Plane-wave PAW DFT in our DFT code, with static nuclei, in a neutral periodic cell of 48 formula units, Zn29Mg16Sc2O48. Structures were searched with the learned potential PET-MAD, which also proposed the steps, and relaxed on r²SCAN+rVV10's forces at the k-point (¼, ¼, ¼). Values in r²SCAN, PBEsol and LDA are each relaxed again in that functional, on its own lattice, and HSE06's are single points on the r²SCAN+rVV10 structures. Energies, gaps and charges are taken on four k-points that include Γ, after a search for lower electronic states, which also tries spin in the main method, and in the others if the gap is narrow. A gap is between the last filled and the first empty level there, a defect's included. The smooth cutoff is centred at 570 eV, or 510 eV in HSE06. The cell's size and c/a are free, and it keeps its hexagonal or cubic shape. The cations are in one fixed quasi-random arrangement. Coordinations are Hoppe's effective ones, with their weighted bond lengths. PET-MAD tried each compensating vacancy or guest anion on each site in turn, separately in each stress-free phase. The layered structure is the wurtzite's own cell, relaxed with each column's mean buckling held at zero, so it needn't be a minimum. Rock salt and zinc blende have a quasi-random arrangement of their own. Two cells' levels are lined up by the mean electrostatic potential at their O atoms. There is no vibrational, surface or interface energy.", "known_errors": ["The checks against measurements give mean differences, for r²SCAN+rVV10 unless another method is named. Our marks were set beforehand. A value's is in brackets, and changes between compositions or stresses have to be within 50% of their size, with 80% going the right way.", "The lattice constant a, against AlScN and GaScN films: 0.8% off on 13 values (mark 1%); the changes are 31% off; 9 of 9 go the right way. This met our marks.", "The ratio c/a, against AlScN, AlBN, GaScN and ZnMgO films: 0.9% off on 20 values (mark 1.5%); the changes are 33% off; 12 of 12 go the right way. This met our marks.", "The HSE06 gap, against AlScN, AlBN, AlYN and ZnMgO films: 12% off on 13 values (mark 10%); the changes are 39% off; 7 of 8 go the right way. This missed our marks.", "The dopant's share past which rock salt is lower than wurtzite, against where it first appears in films: 33% off on 4 values (mark 25%). This missed our marks. It's 49% against 35 to 40% in AlScN, 37% against 58% in ZnMgO, and 19% against 30% in AlCrN.", "Other dopants weren't checked, nor the effects of vacancies or strain.", "VASP's r²SCAN+rVV10 differs by 1% on 7 energies (of 339 meV per formula unit on average).", "In undoped crystals, on 33 energies (of 350 meV per formula unit on average), the differences from the RPA are 3% for r²SCAN+rVV10, 5% for r²SCAN, 9% for PBEsol, 6% for LDA and 4% for HSE06.", "A doped cell's stress-free phases are searched twice, the second time harder. So a lower form may remain.", "Another quasi-random arrangement of the dopants changed 36 energies between phases by 5% on average, and 27 meV per formula unit at most."], "energy_over_the_wurtzite_phase_meV_per_formula_unit": {"layered hexagonal (held flat)": {"r²SCAN+rVV10": 10.3, "r²SCAN": 20.9, "PBEsol": 23.6, "LDA": 16.7, "HSE06": 32.6, "methods_agree_on_the_sign": "yes"}, "rock salt": {"r²SCAN+rVV10": -29.4, "r²SCAN": 18.4, "PBEsol": 25.6, "LDA": 0.0, "HSE06": 67.1, "methods_agree_on_the_sign": "no"}, "zinc blende": {"r²SCAN+rVV10": 44.2, "r²SCAN": 43.2, "PBEsol": 38.3, "LDA": 39.7, "HSE06": 46.3, "methods_agree_on_the_sign": "yes"}}, "lowest_of_these": {"r²SCAN+rVV10": "rock salt", "r²SCAN": "wurtzite", "PBEsol": "wurtzite", "LDA": "wurtzite or rock salt (within 2 meV)", "HSE06": "wurtzite"}, "changes": {"from": "ZnO with Mg on 33.3% of the cation sites, stress-free", "the layered hexagonal (held flat) phase's energy over the wurtzite phase's, in meV per formula unit": {"r²SCAN+rVV10": -31.9, "r²SCAN": -32.8, "PBEsol": -31.7, "LDA": -33.2, "HSE06": -34.8, "methods_agree_on_the_sign": "yes"}, "the rock salt phase's energy over the wurtzite phase's, in meV per formula unit": {"r²SCAN+rVV10": -44.9, "r²SCAN": -46.6, "PBEsol": -47.3, "LDA": -50.8, "HSE06": -49.5, "methods_agree_on_the_sign": "yes"}, "the zinc blende phase's energy over the wurtzite phase's, in meV per formula unit": {"r²SCAN+rVV10": 15.8, "r²SCAN": 14.4, "PBEsol": 13.7, "LDA": 15.9, "HSE06": 12.7, "methods_agree_on_the_sign": "yes"}, "the wurtzite phase's gap, in eV": {"r²SCAN+rVV10": -0.12, "r²SCAN": -0.16, "PBEsol": -0.13, "LDA": -0.1, "HSE06": -0.24, "methods_agree_on_the_sign": "yes"}, "the wurtzite phase's last filled and first empty levels, in eV": {"HSE06": [0.34, 0.11]}}, "phases": {"wurtzite": {"search": "PET-MAD relaxed 91 starts, of which 91 kept this phase, and r²SCAN+rVV10 refined 6.", "r²SCAN+rVV10": {"a_A": 3.27, "c_A": 5.072, "c_over_a": 1.551, "mean_u": 0.3949, "least_and_most_buckling_of_a_column_A": [0.13, 0.57], "volume_per_cation_site_A3": 23.49, "by_element": {"Zn": {"coordination": 4.0, "bond_A": 1.97, "bader_charge_e": 1.28}, "Mg": {"coordination": 4.0, "bond_A": 1.966, "bader_charge_e": 1.74}, "Sc": {"coordination": 4.1, "bond_A": 2.013, "bader_charge_e": 2.04}, "O": {"coordination": 3.9, "bond_A": 1.97, "bader_charge_e": -1.44}}}, "r²SCAN": {"a_A": 3.277, "c_A": 5.096}, "PBEsol": {"a_A": 3.274, "c_A": 5.099}, "LDA": {"a_A": 3.235, "c_A": 5.033}, "gap_eV": {"r²SCAN+rVV10": 1.91, "r²SCAN": 1.91, "PBEsol": 1.35, "LDA": 1.49, "HSE06": 3.1}, "lowest_sites_found": [{"what": "cation vacancy", "bonded_sites": ["O", "O", "O", "O"], "nearest_dopant_A": 3.2}]}, "layered hexagonal (held flat)": {"r²SCAN+rVV10": {"a_A": 3.451, "c_A": 4.329, "c_over_a": 1.254, "mean_u": 0.5, "least_and_most_buckling_of_a_column_A": [0.0, 0.0], "volume_per_cation_site_A3": 22.33, "by_element": {"Zn": {"coordination": 4.6, "bond_A": 2.037, "bader_charge_e": 1.3}, "Mg": {"coordination": 4.8, "bond_A": 2.026, "bader_charge_e": 1.74}, "Sc": {"coordination": 4.7, "bond_A": 2.042, "bader_charge_e": 2.05}, "O": {"coordination": 4.6, "bond_A": 2.034, "bader_charge_e": -1.45}}}, "r²SCAN": {"a_A": 3.459, "c_A": 4.344}, "PBEsol": {"a_A": 3.456, "c_A": 4.354}, "LDA": {"a_A": 3.417, "c_A": 4.293}, "gap_eV": {"r²SCAN+rVV10": 1.95, "r²SCAN": 2.0, "PBEsol": 1.43, "LDA": 1.54, "HSE06": 3.21}, "last_filled_and_first_empty_levels'_shifts_from_the_wurtzite_phase_eV": {"HSE06": [-0.01, 0.1]}}, "rock salt": {"search": "PET-MAD relaxed 91 starts, of which 91 kept this phase, and r²SCAN+rVV10 refined 8.", "r²SCAN+rVV10": {"a_A": 4.243, "volume_per_cation_site_A3": 19.1, "by_element": {"Zn": {"coordination": 5.9, "bond_A": 2.122, "bader_charge_e": 1.32}, "Mg": {"coordination": 6.0, "bond_A": 2.105, "bader_charge_e": 1.75}, "Sc": {"coordination": 5.9, "bond_A": 2.11, "bader_charge_e": 2.07}, "O": {"coordination": 5.8, "bond_A": 2.116, "bader_charge_e": -1.47}}}, "r²SCAN": {"a_A": 4.255}, "PBEsol": {"a_A": 4.255}, "LDA": {"a_A": 4.203}, "gap_eV": {"r²SCAN+rVV10": 2.43, "r²SCAN": 2.42, "PBEsol": 1.7, "LDA": 1.93, "HSE06": 3.64}, "last_filled_and_first_empty_levels'_shifts_from_the_wurtzite_phase_eV": {"HSE06": [0.09, 0.62]}, "lowest_sites_found": [{"what": "cation vacancy", "bonded_sites": ["O", "O", "O", "O", "O", "O"], "nearest_dopant_A": 3.0}]}, "zinc blende": {"search": "PET-MAD relaxed 91 starts, of which 91 kept this phase, and r²SCAN+rVV10 refined 11.", "r²SCAN+rVV10": {"a_A": 4.556, "volume_per_cation_site_A3": 23.65, "by_element": {"Zn": {"coordination": 4.0, "bond_A": 1.97, "bader_charge_e": 1.26}, "Mg": {"coordination": 4.0, "bond_A": 1.958, "bader_charge_e": 1.73}, "Sc": {"coordination": 3.9, "bond_A": 1.982, "bader_charge_e": 2.01}, "O": {"coordination": 3.9, "bond_A": 1.967, "bader_charge_e": -1.43}}}, "r²SCAN": {"a_A": 4.569}, "PBEsol": {"a_A": 4.568}, "LDA": {"a_A": 4.512}, "gap_eV": {"r²SCAN+rVV10": 1.75, "r²SCAN": 1.77, "PBEsol": 1.21, "LDA": 1.33, "HSE06": 2.92}, "last_filled_and_first_empty_levels'_shifts_from_the_wurtzite_phase_eV": {"HSE06": [0.02, -0.16]}, "lowest_sites_found": [{"what": "cation vacancy", "bonded_sites": ["O", "O", "O", "O"], "nearest_dopant_A": 3.2}]}}, "r²SCAN+rVV10_structure_of_the_wurtzite_phase": {"cell_A": [[9.81, 0.0, 0.0], [0.0, 11.328, 0.0], [0.0, 0.0, 10.144]], "fractional_positions": {"Zn": "0.9993 0.9996 0.0004; 0.1710 0.2458 0.9989; 0.0005 0.1642 0.2477; 0.0011 0.9963 0.4992; 0.1622 0.2557 0.4983; 0.0041 0.1633 0.7534; 0.1760 0.4149 0.7519; 0.1684 0.9192 0.2539; 0.0030 0.6736 0.7597; 0.1687 0.9183 0.7519; 0.3334 0.1683 0.2579; 0.5010 0.4171 0.2515; 0.4990 0.2519 0.5013; 0.3375 0.5012 0.0034; 0.4985 0.7505 0.0009; 0.5012 0.9176 0.2512; 0.4980 0.7493 0.5015; 0.4982 0.9159 0.7535; 0.8316 0.2533 0.0022; 0.6656 0.1673 0.2495; 0.6631 0.9980 0.5032; 0.8320 0.2379 0.4961; 0.6647 0.1664 0.7546; 0.6711 0.4949 0.0042; 0.8300 0.9183 0.2553; 0.6590 0.5041 0.4957; 0.8326 0.7473 0.5043; 0.6637 0.6700 0.7557; 0.8338 0.9194 0.7494", "Mg": "0.1664 0.4123 0.2456; 0.9974 0.4948 0.9770; 0.1707 0.7533 0.9977; 0.1625 0.7489 0.5032; 0.3336 0.0025 0.0020; 0.4988 0.2522 0.0009; 0.3335 0.9989 0.5012; 0.3344 0.1671 0.7466; 0.4995 0.4191 0.7516; 0.3372 0.6680 0.2541; 0.3250 0.4977 0.4981; 0.3334 0.6652 0.7495; 0.6675 0.0014 0.9994; 0.8391 0.4144 0.2759; 0.8300 0.7538 0.9954; 0.6633 0.6668 0.2478", "Sc": "0.9986 0.6650 0.2402; 0.8410 0.4188 0.7070", "O": "0.9988 0.9959 0.1961; 0.1673 0.2447 0.1928; 0.0004 0.1615 0.4433; 0.1754 0.4097 0.4334; 0.0015 0.9983 0.6950; 0.1663 0.2493 0.6964; 0.9986 0.1668 0.9480; 0.1735 0.4135 0.9517; 0.9954 0.4943 0.1852; 0.1720 0.7507 0.1930; 0.9969 0.6854 0.4289; 0.1692 0.9151 0.4475; 0.0081 0.5049 0.7426; 0.1677 0.7511 0.6981; 0.0002 0.6707 0.9628; 0.1683 0.9190 0.9470; 0.3342 0.0013 0.1964; 0.4987 0.2508 0.1947; 0.3336 0.1645 0.4521; 0.4963 0.4179 0.4468; 0.3344 0.0004 0.6951; 0.5017 0.2529 0.6984; 0.3376 0.1655 0.9405; 0.5021 0.4177 0.9452; 0.3343 0.5029 0.1979; 0.4995 0.7508 0.1960; 0.3301 0.6669 0.4478; 0.4983 0.9152 0.4460; 0.3362 0.5010 0.6929; 0.4989 0.7503 0.6969; 0.3332 0.6674 0.9432; 0.4999 0.9177 0.9485; 0.6667 0.0007 0.1932; 0.8338 0.2529 0.1997; 0.6613 0.1628 0.4446; 0.8231 0.4093 0.4756; 0.6648 0.0000 0.6989; 0.8354 0.2410 0.6950; 0.6651 0.1676 0.9491; 0.8266 0.4121 0.9234; 0.6749 0.4979 0.2021; 0.8274 0.7520 0.1903; 0.6652 0.6692 0.4419; 0.8300 0.9165 0.4492; 0.6626 0.5057 0.6952; 0.8336 0.7495 0.7012; 0.6661 0.6647 0.9508; 0.8322 0.9186 0.9442"}}, "run_times": ["one phase's search with PET-MAD, and its r²SCAN+rVV10 relaxations in our DFT code, 6 runs (95 atoms): 293 to 557 s each on 8 vCPUs (AMD EPYC 9755, Intel Xeon).", "one route's r²SCAN+rVV10 relaxations and elastic bands in our DFT code, with starts and steps from PET-MAD (95 atoms): 524 s on 8 vCPUs (AMD EPYC 9755).", "r²SCAN+rVV10 single points in our DFT code, with a search for lower electronic states and Bader charges (95 atoms): 1,032 s on 8 vCPUs (AMD EPYC 9755).", "the phases, bands and saddle relaxed again in r²SCAN, in our DFT code, with steps from PET-MAD (95 atoms): 777 s on 8 vCPUs (AMD EPYC 9755).", "r²SCAN single points in our DFT code, with a search for lower electronic states (95 atoms): 390 s on 8 vCPUs (AMD EPYC 9755).", "the phases, bands and saddle relaxed again in PBEsol, in our DFT code, with steps from PET-MAD (95 atoms): 571 s on 8 vCPUs (AMD EPYC 9755).", "PBEsol single points in our DFT code, with a search for lower electronic states (95 atoms): 126 s on 8 vCPUs (AMD EPYC 9755).", "the phases, bands and saddle relaxed again in LDA, in our DFT code, with steps from PET-MAD (95 atoms): 353 s on 8 vCPUs (AMD EPYC 9755).", "LDA single points in our DFT code, with a search for lower electronic states (95 atoms): 139 s on 8 vCPUs (AMD EPYC 9755).", "HSE06 single points in our DFT code, with a search for lower electronic states (95 atoms): 41 s on one H100."]}